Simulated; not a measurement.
{"formula": "CaPd4Bi", "space_group": "F-43m", "property": "relaxed structure and formation energy", "method": {"name": "r²SCAN", "program": "dft", "known_error": "On alloys and other crystals with few anions or none in our tests, it missed measured formation enthalpies by 0.05 eV per atom and volumes by 1.5% on average. Its competing phases and elements may have used any of our builds. Put on one zero, their energies agreed within 0.13 meV per atom in nine of ten, but about one magnetic run in fifty ended in another state."}, "notes": ["A learned potential took the relaxation's first steps, and DFT finished it. No distortion of lower symmetry was looked for, except any that an order of spins or orbitals brings, so the crystal may be unstable against one.", "The hull is built from a list of measured and predicted phases of these elements, in the same method. Most of those were relaxed by a learned potential and then loosely by DFT, which in a few left the potential's cell as it was.", "In our tests the cohesive energies of 22 transition metals missed by 0.4 eV per atom on average, and a compound carries its elements' errors in proportion.", "Without spin–orbit coupling, which lowers free atoms of Tl, Pb, Bi and Po, the cohesive energy is too high.", "The states at the Fermi level are averaged over about 0.1 eV.", "The formation energy is relative to fcc Ca, fcc Pd (ferromagnetic in r²SCAN, unlike the real metal; the moments lower that metal by about 10 meV per Pd atom) and rhombohedral Bi.", "Our list of phases has no other structure of this formula, so none was compared."], "values": {"formation_energy_eV_per_atom": -0.425, "energy_above_hull_meV_per_atom": 73, "cohesive_energy_eV_per_atom": 3.89, "band_gap_eV": 0.0, "states_at_fermi_level_per_eV_per_atom": 0.82, "unenhanced_sommerfeld_coefficient_mJ_per_K2_per_mol_of_atoms": 1.92, "density_g_per_cm3": 10.0, "volume_Å3_per_atom": 18.67, "magnetic_order": "none", "formation_energy_with_spin_orbit_eV_per_atom": -0.402, "band_gap_with_spin_orbit_eV": 0.0, "states_at_fermi_level_with_spin_orbit_per_eV_per_atom": 0.76, "dimensions_of_bonding": 3, "is_polar": false, "nearest_neighbours_Å": {"Pd–Pd": 2.7, "Ca–Pd": 3.17, "Pd–Bi": 3.17}, "neighbours": {"Ca": "12 Pd at 3.17 Å and 4 Bi at 3.31 Å", "Pd": "6 Pd (3 at 2.70 and 3 at 2.71 Å), 3 Bi at 3.17 Å and 3 Ca at 3.17 Å [icosahedron]", "Bi": "12 Pd at 3.17 Å and 4 Ca at 3.31 Å"}, "lowest_mixture_of_other_formulas": [{"formula": "Ca2Pd9Bi3", "space_group": "Cmcm", "share_of_atoms": 0.667, "formation_energy_eV_per_atom": -0.474, "structure_is_by_analogy": true}, {"formula": "CaPd6Bi", "space_group": "Fm-3m", "share_of_atoms": 0.191, "formation_energy_eV_per_atom": -0.417, "structure_is_from": "our own calculations"}, {"formula": "CaPd2", "space_group": "Fd-3m", "share_of_atoms": 0.143, "formation_energy_eV_per_atom": -0.716, "structure_is_from": "the Materials Project"}], "energy_above_that_mixture_meV_per_atom": 73}, "structure": {"cell": {"a": 7.652}, "sites": [["Ca", "4a", 0, 0, 0], ["Pd", "16e", 0.6248, 0.6248, 0.6248], ["Bi", "4c", 0.25, 0.25, 0.25]], "relaxed_in": "r²SCAN", "before_relaxation": {"source": "a calculated one from the Alexandria database", "space_group": "F-43m", "cell": {"a": 7.721}, "sites": [["Ca", "4a", 0, 0, 0], ["Pd", "16e", 0.6248, 0.6248, 0.6248], ["Bi", "4c", 0.25, 0.25, 0.25]]}}, "notes_on_the_results": {"notes": ["The values with spin–orbit coupling rest on a further run, with no atom moved. All the others leave it out. In our tests on four compounds of Pb, formation energies lay 0.12 eV per atom below measured enthalpies on average without the coupling, and 0.03 below with it. The coupling's change in the states at the Fermi level is only rough, above all near a band's edge, since its tetrahedra aren't corrected for the bands' curvature.", "No lower state came from starting with parallel spins."]}, "run_times": {"relaxation_and_ground_state": ["The learned potential PET-MAD, first guess at the structure, which DFT may not use (6 atoms): 12 s on 4 vCPUs (AMD EPYC).", "r²SCAN single point, 5 runs (6 atoms): from 6 s (7×7×7 k-mesh, light settings) to 9 s (7×7×7 k-mesh, spin-polarised, light settings) on 4 vCPUs (AMD EPYC), summing to 40 s.", "r²SCAN relaxation (6 atoms, 7×7×7 k-mesh, 4 steps): 11 s on 4 vCPUs (AMD EPYC).", "r²SCAN single point with band energies (6 atoms, 432 k-points, bands at 72 k-points): 12 s on 4 vCPUs (AMD EPYC).", "r²SCAN single point with density of states (6 atoms, 6×6×6 k-mesh, 12×12×12 k-mesh for the density of states): 14 s on 4 vCPUs (AMD EPYC).", "r²SCAN+SOC single point with density of states (6 atoms, 6×6×6 k-mesh, 12×12×12 k-mesh for the density of states): 12 s on 16 vCPUs (AMD EPYC).", "Together these used 9.1 vCPU-minutes."]}}